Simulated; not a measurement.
{"formula": "Na2Sm2Ti3O10", "space_group": "I4/mmm", "property": "lattice thermal conductivity", "of": {"temperature_K": 300}, "method": {"name": "harmonic phonons by finite displacements in r²SCAN", "program": "Our DFT code for the forces and phonopy 4.13 for the interpolation, with our own scripts for the force constants and sums", "known_error": "In our tests of r²SCAN, 11 of 136 crystals with a measured structure had an imaginary mode, and in 7 crystals whose lowest mode was at 20i to 73i cm⁻¹, VASP's lay within 9 cm⁻¹ of it."}, "notes": ["Wavevectors q are in the reciprocal axes of the conventional cell.", "Our tests of these vibrations against measurement had no crystal with a partly filled 4f shell in the core.", "The remaining notes are on the crystal's structure and ground state.", "Sm is calculated as trivalent, with its 4f electrons held in the core, so their moment and levels are left out. Its PAW file is pslibrary's, regenerated with an added f projector that was set by agreement with VASP.", "Sm's empty 4f level may really lie below the conduction band, and narrow the gap.", "The gap in r²SCAN is usually too narrow, unless a real 4f level lies inside it."], "structure": {"cell": {"a": 3.802, "c": 28.394}, "sites": [["Na", "4e", 0, 0, 0.288], ["Sm", "4e", 0, 0, 0.4247], ["Ti", "2a", 0, 0, 0], ["Ti", "4e", 0, 0, 0.1464], ["O", "4c", 0, 0.5, 0], ["O", "4e", 0, 0, 0.0674], ["O", "4e", 0, 0, 0.2079], ["O", "8g", 0, 0.5, 0.131]], "relaxed_in": "r²SCAN", "starting_structure": "a calculated one from the Materials Project"}, "values": {"conductivity_W_per_m_K": null}, "ground_state": {"method": "r²SCAN", "program": "our DFT code", "energy_above_hull_meV_per_atom": 46, "magnetic_order_without_4f_moments": "none"}, "notes_on_the_results": {"notes": ["No conductivity was calculated, since the Boltzmann equation needs every phonon to be real.", "There are imaginary modes at 4 of the 4 wavevectors that were calculated. The lowest calculated mode is 263i cm⁻¹ at q = (1/2, 1/2, 0). It has 100% of its kinetic energy on O, and moves the atoms mostly perpendicular to c. O moves furthest. So the crystal would distort at 0 K."]}, "run_times": {"this_property": ["Our DFT code, r²SCAN single point (17 atoms, 200 k-points): 19 s on 4 vCPUs (AMD EPYC).", "Our DFT code, r²SCAN single point, 51 runs: from 18 s (17 atoms, 200 k-points) to 74 s (34 atoms, 100 k-points) on 16 vCPUs, summing to 34 min.", "Our DFT code, r²SCAN DFPT permittivity and Born charges with their ground state (17 atoms, 81 k-points, 400-point k-mesh for the field's response in a reduced basis): 6.2 min on 16 vCPUs (AMD EPYC).", "phonopy, phonon spectrum and thermal properties from given force constants (17 atoms): 15 s on 4 vCPUs (Intel Xeon).", "phonopy, phonon density of states from given force constants (17 atoms): 7 s on 4 vCPUs (Intel Xeon).", "Together these used 11 vCPU-hours."]}}